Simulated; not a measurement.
{"formula": "Sr7Sn(BO3)6", "space_group": "R-3", "property": "phonon spectrum", "method": {"name": "harmonic phonons by finite displacements in r²SCAN", "program": "The DFT code for the forces and phonopy 4.13 for the interpolation, with our own scripts for the force constants and sums", "known_error": "In our tests of r²SCAN on insulators without moments, the highest optical frequency at Γ, without any longitudinal shift, was typically 1.3% from the measured one (91 crystals) and the entropy at 298 K 1.2% (62), with nine in ten within about 6 and 4%, but one soft polar mode was 30% too low."}, "notes": ["The force constants are from frozen waves at 4 distinct wavevectors, on a superlattice that is at least 15 Å across.", "The LO–TO splitting is from Born charges and ε∞ found by perturbation theory with r²SCAN.", "The optical frequencies at Γ are without the shift of the longitudinal modes.", "The sums over the modes are given whether or not the crystal survives to each temperature, and leave out anharmonicity and thermal expansion.", "An instability between the calculated wavevectors could be missed, as could a weak one to a uniform strain.", "The Debye temperature is that of a Debye spectrum with the same mean frequency, and can lie far from the usual one, which rests on the sound waves.", "The dispersion's lines are in the reciprocal axes of the conventional cell, and run from Γ up to the wave that doubles the primitive cell. A point with * is interpolated, which is least sure for the lowest branches, and can make a real mode imaginary. At ζ = 0 the longitudinal modes have their shift for that direction. Only the lowest and the highest modes are listed, and … stands for the rest.", "Wavevectors q are in the reciprocal axes of the conventional cell. After ≡ comes the shortest equivalent one.", "The values leave out spin–orbit coupling.", "The remaining notes are on the crystal's structure and ground state.", "The gap in r²SCAN is typically 20 to 30% too narrow, by our tests."], "values": {"has_imaginary_modes": false, "highest_frequency_cm-1": 1375, "optical_frequencies_at_gamma_cm-1": [73, 73, 78, 80, 89, 89, 94, 99, 112, 112, 128, 132, 132, 132, 132, 136, 144, 151, 161, 161, 165, 165, 172, 172, 183, 183, 204, 208, 209, 209, 211, 211, 219, 223, 235, 235, 238, 238, 252, 265, 270, 275, 275, 278, 278, 289, 289, 307, 312, 312, 313, 313, 342, 351, 362, 362, 362, 583, 585, 585, 585, 585, 589, 619, 620, 620, 625, 636, 636, 737, 737, 743, 754, 754, 758, 926, 930, 930, 941, 941, 950, 1166, 1166, 1175, 1217, 1217, 1270, 1320, 1320, 1330, 1335, 1335, 1351], "highest_longitudinal_frequency_at_gamma_cm-1": 1375, "frequencies_at_zone_boundary_cm-1": {"q = (0, 0, 3/2) ≡ (0, 1, 1/2)": [53, 53, 60, 60, 76, 80, 86, 86, 101, 101, 104, 104, 116, 116, 119, 119, 126, 133, 147, 147, 147, 147, 148, 156, 173, 173, 173, 173, 188, 195, 207, 207, 209, 209, 213, 232, 233, 233, 239, 242, 242, 248, 268, 275, 275, 287, 287, 291, 299, 299, 305, 305, 313, 326, 326, 334, 360, 360, 364, 372, 585, 585, 587, 587, 590, 594, 617, 617, 626, 626, 626, 636, 737, 737, 745, 758, 758, 758, 927, 927, 929, 944, 944, 950, 1178, 1178, 1185, 1202, 1202, 1292, 1312, 1321, 1321, 1341, 1370, 1370], "q = (1/2, 0, 1/2)": [58, 59, 68, 69, 73, 77, 80, 84, 92, 102, 102, 109, 110, 116, 126, 126, 131, 138, 138, 145, 147, 152, 152, 160, 163, 171, 180, 180, 187, 198, 199, 202, 210, 211, 212, 227, 228, 234, 236, 239, 244, 262, 270, 271, 278, 281, 288, 288, 295, 295, 304, 311, 314, 321, 330, 340, 360, 363, 367, 372, 581, 583, 585, 587, 588, 590, 617, 620, 622, 631, 631, 636, 737, 740, 747, 754, 756, 757, 929, 929, 930, 941, 942, 949, 1170, 1193, 1193, 1208, 1215, 1282, 1315, 1329, 1337, 1342, 1344, 1363], "q = (0, 1/2, 1) ≡ (1/2, 1/2, 0)": [60, 64, 65, 70, 71, 79, 80, 88, 97, 98, 103, 106, 111, 119, 122, 123, 130, 134, 138, 144, 146, 153, 154, 158, 164, 170, 171, 179, 194, 198, 200, 202, 212, 213, 219, 223, 224, 232, 236, 239, 254, 267, 269, 275, 277, 285, 289, 290, 292, 292, 298, 300, 310, 313, 336, 348, 351, 362, 366, 381, 582, 582, 587, 588, 589, 592, 616, 621, 625, 626, 632, 634, 737, 740, 746, 755, 757, 760, 927, 929, 930, 941, 944, 948, 1170, 1179, 1181, 1197, 1210, 1295, 1316, 1320, 1322, 1343, 1364, 1371]}, "dispersion_cm-1": {"(ζ, 0, 0)": {"ζ = 0": [0, 0, 0, 73, 78, 80, 80, 89, 89, 94, 99, 112, 112, 128, 132, 132, 132, 136, 143, "…", 1320, 1330, 1335, 1335, 1351, 1375], "ζ = 3/4*": [58, 64, 65, 72, 76, 81, 86, 89, 90, 96, 100, 107, 109, 116, 116, "…", 1320, 1322, 1345, 1364, 1370], "ζ = 3/2": [60, 64, 65, 70, 71, 79, 80, 88, 97, 98, 103, 106, 111, 119, 122, "…", 1320, 1322, 1343, 1364, 1371]}, "(ζ, ζ, 0)": {"ζ = 0": [0, 0, 0, 73, 78, 80, 80, 89, 89, 94, 99, 112, 112, 128, 132, 132, 132, 136, 143, "…", 1320, 1330, 1335, 1335, 1351, 1375], "ζ = 1/3*": [48, 51, 69, 70, 74, 78, 87, 89, 93, 94, 101, 104, 113, 117, 120, "…", 1323, 1326, 1341, 1361, 1372], "ζ = 1/2": [60, 64, 65, 70, 71, 79, 80, 88, 97, 98, 103, 106, 111, 119, 122, "…", 1320, 1322, 1343, 1364, 1371]}, "(0, 0, ζ)": {"ζ = 0": [0, 0, 0, 73, 73, 78, 80, 89, 89, 94, 112, 112, 114, 128, 132, 132, 132, 132, 137, 144, 154, 161, 161, "…", 1286, 1320, 1320, 1330, 1335, 1335, 1353], "ζ = 3/4*": [64, 64, 72, 72, 74, 77, 83, 85, 85, 98, 98, 105, 117, 117, 120, 135, 139, 139, 141, 148, 148, 153, 153, "…", 1201, 1303, 1318, 1318, 1318, 1350, 1360, 1360], "ζ = 3/2": [53, 53, 60, 60, 76, 80, 86, 86, 101, 101, 104, 104, 116, 116, 119, 119, 126, 133, 147, 147, 147, 147, 148, "…", 1292, 1312, 1321, 1321, 1341, 1370, 1370]}}, "density_of_states": {"bin_width_cm-1": 100, "percent_of_modes": [10, 21, 21, 10, 0, 6, 6, 6, 0, 6, 0, 3, 3, 6]}, "mean_frequency_cm-1": 466, "mean_frequency_by_element_cm-1": {"Sr": 133, "Sn": 214, "B": 896, "O": 466}, "debye_temperature_of_the_mean_frequency_K": 893, "widest_gap_cm-1": 216, "branch_groups": [{"branches": 60, "range_cm-1": [0, 399], "kinetic_energy_percent": {"O": 54, "Sr": 35}}, {"branches": 6, "range_cm-1": [580, 594], "kinetic_energy_percent": {"O": 92}}, {"branches": 6, "range_cm-1": [616, 637], "kinetic_energy_percent": {"O": 87, "B": 11}}, {"branches": 6, "range_cm-1": [737, 760], "kinetic_energy_percent": {"B": 77, "O": 22}}, {"branches": 3, "range_cm-1": [926, 931], "kinetic_energy_percent": {"O": 98}}, {"branches": 3, "range_cm-1": [941, 950], "kinetic_energy_percent": {"O": 99}}, {"branches": 6, "range_cm-1": [1166, 1303], "kinetic_energy_percent": {"B": 72, "O": 28}}, {"branches": 6, "range_cm-1": [1312, 1375], "kinetic_energy_percent": {"B": 73, "O": 27}}], "zero_point_energy_meV_per_atom": 86.6, "vibrational_free_energy_meV_per_atom": {"50 K": 86, "100 K": 84, "200 K": 74, "298 K": 57, "600 K": -28, "1000 K": -192}, "vibrational_entropy_J_per_K_mol_atoms": {"50 K": 1.7, "100 K": 5.8, "200 K": 13.6, "298 K": 19.8, "600 K": 33.4, "1000 K": 45.0}, "isochoric_heat_capacity_J_per_K_mol_atoms": {"50 K": 3.5, "100 K": 8.5, "200 K": 14.0, "298 K": 17.0, "600 K": 21.6, "1000 K": 23.5}, "isochoric_specific_heat_at_298_K_J_per_g_K": 0.503, "mean_on_site_force_constant_N_per_m": {"Sr": 115, "Sn": 451, "B": 618, "O": 303}, "rms_displacement_along_one_axis_at_298_K_Å": {"Sr": 0.094, "Sn": 0.067, "B": 0.083, "O": 0.102}, "rms_displacement_along_one_axis_at_0_K_Å": {"Sr": 0.042, "Sn": 0.031, "B": 0.054, "O": 0.061}, "rms_displacement_by_axis_at_298_K_Å": {"Sr": {"c": 0.089, "perpendicular to c": 0.097}, "Sn": {"c": 0.065, "perpendicular to c": 0.068}, "B": {"c": 0.08, "perpendicular to c": 0.084}, "O": {"c": 0.095, "perpendicular to c": 0.105}}}, "structure": {"cell": {"a": 12.474, "c": 9.245}, "sites": [["Sr", "3a", 0, 0, 0], ["Sr", "18f", 0.0349, 0.4643, 0.3068], ["Sn", "3b", 0, 0, 0.5], ["B", "18f", 0.0561, 0.1953, 0.2453], ["O", "18f", 0.0047, 0.2609, 0.191], ["O", "18f", 0.0294, 0.1559, 0.3903], ["O", "18f", 0.0363, 0.8644, 0.1684]], "relaxed_in": "r²SCAN", "starting_structure": "a calculated one from the Materials Cloud three-dimensional crystals database, as copied in the data set Massive Atomic Diversity"}, "ground_state": {"method": "r²SCAN", "program": "dft", "energy_above_hull_meV_per_atom": 0, "magnetic_order": "none"}, "notes_on_the_results": {"notes": ["The zone's boundary is listed only where a wave doubles the cell. The softest mode there has 75% of its kinetic energy on Sr and 23% on O, and moves the atoms mostly perpendicular to c. Sr moves furthest."]}, "run_times": {"this_property": ["r²SCAN single point (32 atoms, 32 k-points): 18 s on 4 vCPUs (AMD EPYC).", "r²SCAN single point, 149 runs: from 11 s (32 atoms, 32 k-points) to 37 s (64 atoms, 16 k-points) on 16 vCPUs (AMD EPYC), summing to 58 min.", "r²SCAN DFPT permittivity and Born charges with their ground state (32 atoms, 3×3×3 k-mesh, further k-points of its own for the field's response): 55 s on 16 vCPUs (Intel Xeon).", "phonopy, phonon spectrum and thermal properties from given force constants (32 atoms): 17 s on 4 vCPUs (Intel Xeon).", "phonopy, phonon density of states from given force constants (32 atoms): 3 s on 4 vCPUs (Intel Xeon).", "phonopy, phonon dispersion from given force constants (32 atoms): 2 s on 4 vCPUs (Intel Xeon).", "Together these used 16 vCPU-hours."]}}